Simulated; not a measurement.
{"formula": "Li2FeF5", "space_group": "Cmcm", "property": "refractive index and optical absorption", "method": {"name": "r²SCAN+U by independent particles, moved to HSE06's gap, without excitons, local fields, phonons or spin–orbit coupling", "program": "dft", "known_error": "We have no test on magnets, and in our tests on 54 other crystals with direct gaps over 1.2 eV, it missed the refractive index measured below the gap by 3% on average."}, "notes": ["In a magnet one shift for all transitions is crude, and those within an ion's own shell, which colour many such crystals, are missing.", "The onsets share the error of HSE06's gap. In our tests on 44 magnetic insulators of 3d metals, HSE06 missed the measured gap, mostly an edge of absorption, by 0.7 eV on average, and was usually too wide.", "The remaining notes are on the crystal's structure and ground state.", "In our tests on five chlorides and bromides, the gap in r²SCAN with a U was up to 1.5 eV too narrow. We have tested no fluoride, whose gap may be several eV too narrow.", "r²SCAN+U can choose the wrong magnetic order, or give one to a crystal that really has none."], "caution": "Some of these results are doubtful; see the notes after them.", "values": {"refractive_index_at_long_wavelengths": 1.46, "electronic_permittivity": 2.12, "refractive_index_at_589_nm": 1.47, "refractive_index_at_589_nm_by_polarisation": {"along a": 1.45, "along b": 1.46, "along c": 1.49}, "birefringence_at_long_wavelengths": 0.035, "birefringence_at_589_nm": 0.038, "abbe_number": 45, "onset_of_direct_absorption_at_1_per_μm_eV": 5.28, "onset_above_band_gap_eV": 0.19, "onset_of_direct_absorption_at_10_per_μm_eV": 5.98, "direct_absorption_at_589_nm_per_μm": 0, "efficiency_of_an_ideal_solar_cell_0.5_μm_thick_by_direct_absorption_percent": 0.0}, "structure": {"cell": {"a": 3.822, "b": 9.754, "c": 9.962}, "sites": [["Li", "8f", 0, 0.1339, 0.0543], ["Fe", "4c", 0, 0.812, 0.25], ["F", "4c", 0, 0.2742, 0.25], ["F", "8f", 0, 0.0474, 0.6192], ["F", "8f", 0, 0.3097, 0.5929]], "relaxed_in": "r²SCAN+U (U = 2.5 eV on Fe)", "starting_structure": "a calculated one from the Alexandria database"}, "ground_state": {"method": "r²SCAN+U", "program": "dft", "energy_above_hull_meV_per_atom": 29, "magnetic_order": "antiferromagnetic"}, "notes_on_the_results": {"notes": ["Every transition is moved up by 1.37 eV, which makes the least direct gap 5.10 eV, as in HSE06. That is also its band gap, to within 0.02 eV.", "The transition across r²SCAN+U's least direct gap is forbidden or nearly so: its Kane energy 2|p|²/m is under 0.01 eV. No transition at that point up to 3.0 eV higher has a mean Kane energy of 1 eV.", "Some polarisation reaches 1 per μm at 5.15 eV, but from 5.41 to 5.82 eV none does, and only at 5.95 eV do they all. By axis, it is first reached at 5.85 eV along a, 5.15 eV along b and 5.25 eV along c. In between, the strongest absorption falls back to 0.00 per μm, at 5.55 eV.", "Up to 12 eV, the mean ε₂, smoothed by 0.1 eV, has 6 peaks, of which the lowest in energy and the most prominent are 1.8 at 6.5 eV, 1.4 at 7.5 eV, 1.2 at 8.4 eV and 0.73 at 10.4 eV.", "A weaker band lies below the main absorption, and the onset at 1 per μm may be either's.", "The remaining notes are on the crystal's structure and ground state.", "Another structure of this formula, one from the Materials Project in space group C2/c, lies 22 meV per atom below the crystal."]}, "run_times": {"this_property": ["HSE06 single point with band energies (32 atoms, 12 k-points, bands at 6 k-points, spin-polarised): 60 s on 16 vCPUs (Intel Xeon).", "r²SCAN+U single point with independent-particle optics (32 atoms, 108 k-points, 219 bands, k·p interpolation between the k-points, spin-polarised): 2.4 min on 16 vCPUs (Intel Xeon).", "r²SCAN+U single point with independent-particle optics (32 atoms, 108 k-points, 1 k-point for the optics, 72 empty bands, spin-polarised): 45 s on 16 vCPUs (Intel Xeon).", "Together these used 66 vCPU-minutes."]}}